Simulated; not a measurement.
{"formula": "Sc3Ru", "space_group": "Pnma", "property": "Mössbauer parameters", "of": {"nucleus": "99Ru"}, "method": {"name": "r²SCAN", "program": "dft", "known_error": "In our tests its isomer shifts missed 11 measured ones by 0.06 mm/s on average, of a range of 1.9."}, "notes": ["The parameters are for atoms at rest. Velocities are for the γ ray of 89.4 keV. The coupling is eQVzz, for the excited level's tabulated quadrupole moment Q of +231 mb (Stone, IAEA, INDC(NDS)-0833, 2021).", "The isomer shift is against Ru metal, from the density at the nucleus by a straight line that is fitted to the measured shifts of 11 sites. Four of those are complex ions, which we calculated in salts of our own choice. We haven't compared this nucleus's calculated couplings with measured ones."], "structure": {"cell": {"a": 6.83, "b": 8.431, "c": 5.89}, "sites": [["Sc", "4c", 0.0405, 0.25, 0.1173], ["Sc", "8d", 0.1786, 0.0613, 0.669], ["Ru", "4c", 0.3877, 0.25, 0.968]], "relaxed_in": "r²SCAN", "starting_structure": "a calculated one from the Alexandria database"}, "values": {"sites": {"Ru": {"isomer_shift_mm_per_s": 0.37, "quadrupole_coupling_mm_per_s": 0.58, "Vzz_1e21_V_per_m2": 7.5, "asymmetry": 0.36, "Vzz_axis": "at 14° to its shortest bond (to Sc)"}}}, "ground_state": {"method": "r²SCAN", "program": "dft", "energy_above_hull_meV_per_atom": 12, "magnetic_order": "none"}, "notes_on_the_results": {"notes": ["By Löwdin's projections, Ru's d orbitals hold 7.71 electrons, and dxy + dx²−y² − (dxz + dyz)/2 − dz² is −0.02, with z along the axis of Vzz. These counts move charge from anions to cations, so they compare only between sites with like neighbours, and to about 0.03 electron. A positive imbalance makes Vzz more positive, but uneven p orbitals, which aren't counted, often outweigh it."]}, "run_times": {"this_property": ["r²SCAN single point with electric field gradients, 2 runs (16 atoms): 18 s (560 k-points) and 21 s (252 k-points) on 16 vCPUs.", "r²SCAN single point (16 atoms, 252 k-points): 27 s on 16 vCPUs (Intel Xeon).", "Together these used 18 vCPU-minutes."]}}